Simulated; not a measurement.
{"title": "The residual resistivity of NiSi (MnP type) with Al on sites of Si, 3.1 for each 100 of all its sites, which is 6% of its Si sites", "composition, at.%": {"Ni": 50.0, "Si": 46.9, "Al": 3.1}, "the perfect crystal": "NiSi (MnP type), Pnma (62)", "series": ["The residual resistivity of NiSi (MnP type) with Al on sites of Si", "The residual resistivity of NiSi (MnP type) with defects, about 3 for each 100 of all the crystal's sites", "The residual resistivity of silicides with Al on sites of Si, about 3 for each 100 of all the crystal's sites"], "method": "The Kubo–Greenwood formula, summed by our own script on the levels and velocities of plane-wave PAW DFT in VASP 6.6.1, in r²SCAN, PBEsol and LDA, all on structures that PBEsol relaxed at 400 eV on 2×2×2 k-points. Each method has one self-consistent run on each cell, on 8 other inequivalent k-points, at 400 eV, with a Gaussian smearing of 0.1 eV and the PBE PAW datasets Al, Si and Ni. These cells have no spin, since PBEsol, begun with parallel moments, had kept none over 0.15 μB by the end of its relaxation, though its iterations can lose weak ones. A periodic cell conducts perfectly by itself, so each one's conductivity, as a mean over directions, was summed with an added scattering rate η of 0.1 to 0.5 eV (a Lorentzian's half width), and fitted to 1/(ρ + aη) + cη. The result is the cells' mean ρ, and the extrapolation is our own. The atoms are at rest, so it leaves out phonons, as well as grain boundaries, surfaces, spin–orbit coupling and localisation beyond the cell.", "structures found by": "Three supercells of different shapes each had 96 Ni and 96 Si sites. In each, 6 random Si atoms were replaced by Al. Each cell was shaken and relaxed on the learned potential PET-MAD, and PBEsol then relaxed its atoms and its cell. The disorder is frozen in, and wasn't annealed. We didn't calculate whether the crystal would hold so much, or would hold it in this form, so a real film may instead have other defects, clusters or a second phase.", "our tests": "We compared about 680 of our results with about 3 defects for each 100 sites, in PBEsol, with the dilute limit by another method and program, which they needn't match exactly. In hosts with ample carriers, about 530 defects with no spin gave a median of 0.99 times that limit, with four fifths between 0.78 and 1.22 times, and all between 0.3 and 2.5. Another 70 weak scatterers, whose limit is under 5 µΩ·cm, gave 0.8 to 2.3 times, and 34 that were run with spin 0.2 to 1.9. In semimetals and other hosts with few carriers, 46 gave 0.1 to 3.3 times. That leaves out the cases that we call unresolved and ten whose guests lay in another place, and no larger amount was compared. The functionals share these errors, so their spread is no bound on them.", "lab check": "This method narrowly passed its lab check on crystals. r²SCAN (or PBEsol, for three with moments) was off by a factor of 1.32 on average, where our limit for passing is 1.35, against the measured residual resistivities of 21 crystals with 2 to 26% of vacancies or solutes. It gave 0.6 to 1.3 times the measured value, but 3.5 times for one nitride whose perfect crystal is unstable. It put in the right order all ten pairs that differ only in amount, and whose measured values differ by over 20%. None had interstitials or exchanged atoms, and none was of NiAl, TiN, Ru, Mo, Rh or Ir.", "doubts": ["The perfect crystal should give zero, but gives 0.92 µΩ·cm in r²SCAN, 0.95 µΩ·cm in PBEsol and 0.94 µΩ·cm in LDA, as the fit can take low transitions between a crystal's own bands for scattering. This value may be too high by about as much.", "Some of these results are doubtful; see the notes after them."], "the methods' range, as % of their mean": 3, "each element's rough share of the states at the Fermi level within the atoms' spheres, in r²SCAN, %": {"Ni": 82, "Si": 18, "Al": 1}, "the first cell": {"vectors, Å": [[-0.004, 6.586, -11.183], [-10.333, -6.58, -5.592], [-10.331, 6.581, 5.586]], "atoms, Å": [["Al", -14.54, 4.12, 0.52], ["Al", -8.68, 2.47, -7.85], ["Al", -8.68, 2.48, -2.25], ["Al", -6.81, 7.4, -8.96], ["Al", -17.15, 4.13, -8.91], ["Al", -17.19, 7.37, -8.9], ["Si", -14.57, 0.84, -5.13], ["Si", -13.86, 2.48, -2.33], ["Si", -11.22, 2.47, -0.51], ["Si", -11.98, 0.84, -3.25], ["Si", -14.56, 0.85, 0.45], ["Si", -13.83, 9.03, -7.98], ["Si", -11.26, 9.04, -6.07], ["Si", -11.96, 7.39, -8.85], ["Si", -14.58, 4.11, -10.71], ["Si", -13.83, 5.76, -7.93], ["Si", -11.28, 5.77, -6.03], ["Si", -11.99, 4.11, -8.84], ["Si", -14.57, 4.12, -5.13], ["Si", -13.86, 5.74, -2.33], ["Si", -11.28, 5.79, -0.44], ["Si", -11.98, 4.11, -3.27], ["Si", -3.52, -0.81, -2.34], ["Si", -11.27, 12.34, -6.07], ["Si", -11.99, 4.12, 2.28], ["Si", -14.57, 7.4, -5.15], ["Si", -3.52, 2.47, -7.94], ["Si", -11.27, 9.05, -0.45], ["Si", -11.99, 7.4, -3.25], ["Si", -9.43, -2.43, -5.15], ["Si", -8.67, -0.83, -2.35], ["Si", -6.07, 5.71, -11.62], ["Si", -6.78, -2.49, -3.26], ["Si", -9.4, 0.85, -10.7], ["Si", -6.13, 2.47, -6.08], ["Si", -6.82, 0.83, -8.85], ["Si", -9.38, 0.83, -5.14], ["Si", -6.13, 2.49, -0.46], ["Si", -6.85, 0.84, -3.22], ["Si", -9.36, 0.8, 0.46], ["Si", -8.68, 9.04, -7.96], ["Si", -6.11, 9.02, -6.06], ["Si", -9.42, 4.06, -10.75], ["Si", -8.67, 5.73, -7.97], ["Si", -6.07, 5.81, -6.06], ["Si", -6.81, 4.11, -8.81], ["Si", -9.38, 4.11, -5.13], ["Si", -8.68, 5.78, -2.37], ["Si", -6.07, 5.79, -0.43], ["Si", -6.82, 4.14, -3.26], ["Si", -9.42, 4.16, 0.42], ["Si", -8.68, 5.76, 3.28], ["Si", -16.46, 5.76, -11.6], ["Si", -6.82, 4.11, 2.35], ["Si", -9.43, 7.38, -5.16], ["Si", -8.68, 9.04, -2.35], ["Si", -16.45, 2.49, -6.06], ["Si", -6.81, 7.43, -3.24], ["Si", -9.4, 7.41, 0.46], ["Si", -19.01, 2.49, -2.33], ["Si", -16.43, 2.48, -0.44], ["Si", -17.16, 0.84, -3.23], ["Si", -9.42, 10.65, -5.14], ["Si", -19.03, 5.75, -7.95], ["Si", -16.46, 5.76, -6.08], ["Si", -4.25, 0.82, -5.14], ["Si", -3.53, 2.47, -2.32], ["Si", -11.27, -4.1, -6.05], ["Si", -1.65, 0.85, -3.21], ["Si", -4.25, 0.82, 0.51], ["Si", -13.85, 2.48, -13.53], ["Si", -11.28, 2.48, -11.65], ["Si", -11.98, 0.83, -14.46], ["Si", -4.21, 4.08, -10.76], ["Si", -3.5, 5.76, -7.93], ["Si", -11.27, -0.82, -11.65], ["Si", -1.65, 4.1, -8.85], ["Si", -4.24, 4.11, -5.13], ["Si", -13.85, -0.81, -7.93], ["Si", -11.28, -0.82, -6.02], ["Si", -12.0, -2.47, -8.85], ["Si", -14.56, -2.44, -5.15], ["Si", -13.85, -0.82, -2.33], ["Si", -11.28, 5.75, -11.63], ["Si", -12.0, -2.45, -3.25], ["Si", -14.54, 0.82, -10.75], ["Si", -13.85, 2.48, -7.93], ["Si", -11.25, 2.47, -6.08], ["Si", -12.0, 0.83, -8.85], ["Si", -9.41, -5.73, -5.12], ["Si", -8.69, 2.48, -13.54], ["Si", -6.1, 2.45, -11.68], ["Si", -9.41, -2.47, -10.72], ["Si", -8.69, -0.8, -7.96], ["Si", -6.06, -0.84, -6.02], ["Si", -17.16, 4.12, -3.27], ["Ni", -15.46, 0.82, -1.74], ["Ni", -12.96, 2.46, -4.55], ["Ni", -10.4, 2.47, -3.88], ["Ni", -12.87, 0.83, -1.06], ["Ni", -15.42, 7.38, -7.32], ["Ni", -12.89, 2.41, 1.03], ["Ni", -10.36, 2.47, 1.71], ["Ni", -12.86, 7.41, -6.65], ["Ni", -15.42, 4.13, -7.31], ["Ni", -12.95, 5.76, -10.13], ["Ni", -10.38, 5.73, -9.45], ["Ni", -12.87, 4.11, -6.64], ["Ni", -15.47, 4.11, -1.77], ["Ni", -12.97, 5.77, -4.54], ["Ni", -10.39, 5.76, -3.85], ["Ni", -12.83, 4.12, -1.09], ["Ni", -5.1, 4.09, -12.95], ["Ni", -12.93, 5.84, 1.07], ["Ni", -10.37, 5.78, 1.76], ["Ni", -12.86, 10.68, -6.68], ["Ni", -5.12, 0.83, -7.34], ["Ni", -12.95, 9.03, -4.55], ["Ni", -10.39, 9.02, -3.85], ["Ni", -12.88, 7.41, -1.05], ["Ni", -10.29, 4.12, -12.94], ["Ni", -7.79, -0.85, -4.52], ["Ni", -5.24, -0.73, -3.8], ["Ni", -7.7, 4.11, -12.26], ["Ni", -10.33, 0.77, -7.33], ["Ni", -7.77, 2.5, -10.15], ["Ni", -5.2, 2.47, -9.45], ["Ni", -7.66, 0.72, -6.61], ["Ni", -10.31, 0.75, -1.73], ["Ni", -7.78, 2.48, -4.56], ["Ni", -5.22, 2.46, -3.85], ["Ni", -7.65, 0.72, -1.0], ["Ni", -10.28, 7.38, -7.35], ["Ni", -7.84, 2.57, 0.99], ["Ni", -5.18, 2.54, 1.73], ["Ni", -7.73, 7.38, -6.66], ["Ni", -10.32, 4.17, -7.32], ["Ni", -7.83, 5.63, -10.17], ["Ni", -5.16, 5.68, -9.45], ["Ni", -7.66, 4.22, -6.6], ["Ni", -10.31, 4.19, -1.75], ["Ni", -7.78, 5.81, -4.54], ["Ni", -5.21, 5.78, -3.85], ["Ni", -7.67, 4.25, -1.03], ["Ni", -10.3, 10.69, -7.36], ["Ni", -7.79, 5.77, 1.08], ["Ni", -15.55, -0.82, -3.84], ["Ni", -7.71, 10.67, -6.65], ["Ni", -10.29, 7.41, -1.74], ["Ni", -7.83, 8.96, -4.58], ["Ni", -15.51, 2.42, -9.46], ["Ni", -7.71, 7.39, -1.04], ["Ni", -10.28, 7.42, 3.86], ["Ni", -18.13, 2.46, -4.54], ["Ni", -15.54, 2.47, -3.85], ["Ni", -18.04, 0.85, -1.04], ["Ni", -10.29, 10.68, -1.75], ["Ni", -18.25, 5.74, -10.23], ["Ni", -15.47, 5.78, -9.46], ["Ni", -18.07, 4.11, -6.62], ["Ni", -5.13, 0.83, -1.71], ["Ni", -2.64, 2.46, -4.53], ["Ni", -10.38, -4.1, -9.42], ["Ni", -2.56, 0.83, -1.03], ["Ni", -5.08, 7.41, -7.35], ["Ni", -12.96, -4.1, -4.54], ["Ni", -10.39, -4.08, -3.85], ["Ni", -12.86, 0.83, -12.25], ["Ni", -5.1, 4.12, -7.32], ["Ni", -2.62, 5.75, -10.14], ["Ni", -10.41, -0.83, -15.05], ["Ni", -2.54, 4.1, -6.64], ["Ni", -5.12, 4.13, -1.75], ["Ni", -12.96, -0.83, -10.14], ["Ni", -10.39, -0.81, -9.45], ["Ni", -12.88, -2.46, -6.65], ["Ni", -15.47, 4.12, -12.92], ["Ni", -12.97, -0.8, -4.53], ["Ni", -10.38, -0.8, -3.84], ["Ni", -12.89, 4.12, -12.23], ["Ni", -15.45, 0.84, -7.33], ["Ni", -12.97, 2.47, -10.14], ["Ni", -10.42, 2.46, -9.45], ["Ni", -12.88, 0.83, -6.64], ["Ni", -10.3, 0.82, -12.93], ["Ni", -7.84, -4.03, -4.58], ["Ni", -15.55, 2.41, 1.76], ["Ni", -7.75, 0.83, -12.21], ["Ni", -10.3, -2.44, -7.34], ["Ni", -7.8, -0.82, -10.14], ["Ni", -15.55, 5.77, -3.86], ["Ni", -7.71, -2.42, -6.66]]}, "notes_on_the_results": {"doubts": ["In r²SCAN, PBEsol and LDA a higher range of η moves the value by over 20%."]}, "run_times": ["relaxations with the learned potential PET-MAD, and not DFT, 4 runs (192 atoms): 20 to 969 s each on 4 vCPUs (AMD EPYC, Intel Xeon).", "PBEsol test for moments, in VASP, 4 runs (192 atoms): 869 to 1,411 s each on 32 vCPUs (AMD EPYC).", "PBEsol relaxation, in VASP, 4 runs (192 atoms): 1,299 to 1,790 s each on 32 vCPUs (AMD EPYC, Intel Xeon).", "r²SCAN single point with optical matrix elements, in VASP, 6 runs (192 atoms): 1,381 to 3,073 s each on 32 vCPUs (AMD EPYC, Intel Xeon).", "PBEsol single point with optical matrix elements, in VASP, 6 runs (192 atoms): 1,082 to 2,134 s each on 32 vCPUs (AMD EPYC, Intel Xeon).", "LDA single point with optical matrix elements, in VASP, 6 runs (192 atoms): 884 to 1,683 s each on 32 vCPUs (AMD EPYC, Intel Xeon)."]}